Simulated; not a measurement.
{"formula": "Ca2FeSbO6", "space_group": "I4/m", "property": "band gap", "method": {"name": "HSE06, without phonons or spin–orbit coupling, but for the values that name the coupling", "program": "dft", "known_error": "In our tests on 44 magnetic insulators of 3d metals, HSE06 missed the measured gap, mostly an edge of absorption, by 0.7 eV on average, and was usually too wide."}, "notes": ["Whether the gap is direct is judged in the zone of the magnetic cell, which is twice as large as the crystal's primitive cell and folds its bands.", "Excitations within a partly filled d shell can absorb light far below this gap.", "That is with the moments along c, and is only an estimate, since a magnet's band edges may be other states in the two methods.", "The remaining notes are on the crystal's structure and ground state.", "r²SCAN+U can choose the wrong magnetic order, or give one to a crystal that really has none."], "caution": "The crystal's structure or ground state is in some doubt; see the notes after the results.", "values": {"band_gap_eV": 3.54, "gap_type": "indirect", "least_direct_gap_eV": 3.79, "band_gap_with_spin_orbit_eV": 3.54, "sizes_of_the_largest_moments_within_atomic_spheres_μB": {"Fe": 4.04}}, "structure": {"cell": {"a": 5.449, "c": 7.911}, "sites": [["Ca", "4d", 0, 0.5, 0.25], ["Fe", "2a", 0, 0, 0], ["Sb", "2b", 0, 0, 0.5], ["O", "4e", 0, 0, 0.2513], ["O", "8h", 0.1877, 0.3172, 0]], "relaxed_in": "r²SCAN+U (U = 2.5 eV on Fe)", "starting_structure": "a calculated one from the Alexandria database"}, "ground_state": {"method": "r²SCAN+U", "program": "dft", "energy_above_hull_meV_per_atom": 38, "band_gap_eV": 2.59, "band_gap_with_spin_orbit_eV": 2.58, "magnetic_order": "antiferromagnetic"}, "notes_on_the_results": {"notes": ["Spin–orbit coupling doesn't change the gap in r²SCAN+U on this structure, and so is taken not to change HSE06's.", "The remaining notes are on the crystal's structure and ground state.", "The crystal lies 38 meV per atom above another structure of this formula, one from the Materials Project in space group P2_1/c."]}, "run_times": {"this_property": ["HSE06 single point with band energies (20 atoms, 32 k-points, bands at 3 k-points, spin-polarised): 26 s on 16 vCPUs (AMD EPYC)."]}}